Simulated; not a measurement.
{"formula": "Cs3KBr4", "space_group": "Cmmm", "property": "orbital make-up of the electronic states", "method": {"name": "r²SCAN+rVV10, with Löwdin's projections of the states", "program": "our DFT code", "known_error": "In our tests on 61 crystals, our DFT code and VASP agreed within 0.05 eV on a centre and 1 point on a share nine times in ten, but another choice of orbitals often changes a share by 10 to 60% of itself, and typically moves a centre by 0.1 eV, or by 0.3 for an early metal's d and 0.7 for a metal's p."}, "notes": ["Our DFT code projects the states on free atoms' orbitals, made orthogonal by Löwdin's method, and our own script averages over energy, so counts and shares are approximate.", "A shell's centre is the mean energy of the middle 80% of its filled states, over all its element's atoms, and its marks are the means around their 10% and 90% points. Its count includes its share of the bonds, so a formally empty shell has one too.", "Energies are from the valence-band top, and states are counted down to −17 eV. A shell may have gaps between its marks, so its centre is a mean and needn't be a level. Weight in a distant band can pull a mark far out, and the centre too.", "The shares of the highest filled and the lowest empty state are means over any states that are degenerate with them. Those within 0.3 eV can differ, since a flatter band nearby can outweigh that state.", "The empty d shell of Cs isn't projected on, so the other atoms' shares take in part of that weight.", "These states are calculated without spin–orbit coupling, which would split Br 4p and Cs 5p.", "The remaining notes are on the crystal's structure and ground state.", "The gap of a halide in r²SCAN+rVV10 is typically 25 to 35% too narrow, by our tests."], "caution": "Some of these results are doubtful; see the notes after them.", "structure": {"cell": {"a": 10.029, "b": 14.131, "c": 4.98}, "sites": [["Cs", "2a", 0, 0, 0], ["Cs", "4f", 0.25, 0.25, 0.5], ["K", "2b", 0.5, 0, 0], ["Br", "4h", 0.2682, 0, 0.5], ["Br", "4i", 0, 0.2603, 0]], "relaxed_in": "r²SCAN+rVV10", "starting_structure": "a calculated one from the Alexandria database"}, "values": {"filled_shells": {"Cs 5p": {"electrons_per_atom": 6.0, "centre_eV": -6.26, "lower_mark_eV": -6.6, "upper_mark_eV": -6.1}, "K 3p": {"electrons_per_atom": 6.0, "centre_eV": -11.67, "lower_mark_eV": -11.8, "upper_mark_eV": -11.6}, "Br 4p": {"electrons_per_atom": 5.8, "centre_eV": -0.36, "lower_mark_eV": -0.7, "upper_mark_eV": -0.1}}, "shares_within_0.3_eV_of_the_valence_band_top_percent": {"Br 4p": 96, "the rest": 4}, "shares_within_0.3_eV_of_the_conduction_band_bottom_percent": {"Br 4p": 2, "the rest": 98}, "shares_of_the_highest_filled_state_percent": {"Br 4p": 95, "the rest": 5}, "shares_of_the_lowest_empty_state_percent": {"the rest": 100}}, "ground_state": {"method": "r²SCAN+rVV10", "program": "our DFT code", "energy_above_hull_meV_per_atom": 46, "magnetic_order": "none"}, "notes_on_the_results": {"notes": ["The highest energy at which Cs 5p holds most of the states is −5.98 eV, and the next band begins 5.00 eV above that. The highest energy at which K 3p holds most of the states is −11.58 eV, and the next band begins 4.90 eV above that.", "The rest of the states lies in shells that aren't named, such as most elements' outer s, or in no orbital, as between the atoms. At the conduction-band bottom it is so large that the named shells are a poor description. Most metals' empty p shells aren't projected on, so their neighbours' counts and shares take in part of that weight."]}, "run_times": {"this_property": ["Our DFT code, r²SCAN+rVV10 single point with density of states (8 atoms, 45 k-points, 539-point k-mesh for the density of states): 22 s on 16 vCPUs (Intel Xeon)."]}}